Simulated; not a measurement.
{"formula": "Zr2Cr4Si5", "space_group": "Ibam", "property": "surface energy and work function", "of": {"face": "(1 0 1)", "termination": "Si, with Zr at 0.19 Å and Si at 0.53 Å beneath it as cut"}, "method": {"name": "r²SCAN on a slab", "program": "dft", "known_error": "In our r²SCAN tests on four faces of Fe and Ni, work functions were 0.25 to 1.0 eV too low, and Fe's mean surface energy matched measurement; other magnets' are untested."}, "notes": ["The slab was started in the crystal's magnetic order, and no other was tried at the face.", "The surface stress is rough: in our test on one face of a metal, it went from 0.8 to 1.9 N/m with the mesh and the thickness.", "The moments are sizes, for each element's outermost atoms, however deep those lie. Each is within a sphere whose radius is about 0.4 of its atom's shortest bond, so a change in that bond at the face changes the value by that alone.", "The cut breaks 18.9 Cr–Si (2.46 to 2.81 Å), 13.5 Zr–Cr (2.97 to 3.24 Å), 10.8 Zr–Si (2.77 to 2.81 Å), 5.4 Si–Si (2.34 to 2.74 Å), 2.7 Cr–Cr (2.49 Å) and 2.7 Zr–Zr (3.12 Å) bonds per nm², for the two new faces together.", "The slab is bare and stoichiometric. A learned potential (PET-OMat) chose its cut and starting positions, from which r²SCAN relaxed it. A reconstruction may have been missed, and no other thickness was tried.", "The remaining notes are on the crystal's structure and ground state.", "r²SCAN puts the magnetic metals Cr, Fe and Co too low in energy beside many of their compounds, so one that has been made can seem unstable, most of all where that element is among its competing phases.", "r²SCAN can give a metal moments that are too large, or that the real one lacks, and can choose the wrong order."], "caution": "The crystal's structure or ground state is in some doubt; see the notes after the results.", "values": {"surface_energy_J_per_m2": 1.79, "work_function_eV": 4.09, "tensile_surface_stress_averaged_over_directions_N_per_m": 0.7, "outer_atoms_move_out_from_slab_middle_A": {"Si": -0.2}, "moment_within_spheres_of_topmost_atoms_μB": {"Cr": {"least": 2.56, "greatest": 3.27}}, "their_moment_within_spheres_in_the_crystal_μB": {"Cr": 1.83}}, "structure": {"cell": {"a": 7.671, "b": 16.182, "c": 4.983}, "sites": [["Zr", "8j", 0.1226, 0.1416, 0], ["Cr", "8g", 0, 0.3098, 0.25], ["Cr", "8j", 0.2456, 0.4391, 0], ["Si", "4a", 0, 0, 0.25], ["Si", "8j", 0.0744, 0.5633, 0], ["Si", "8j", 0.2062, 0.7882, 0]], "relaxed_in": "r²SCAN", "starting_structure": "a measured one from the Crystallography Open Database", "slab": {"atoms": 66, "thickness_A": 12.5, "surface_cell": {"a": 9.15, "b": 9.29, "gamma": 119.4}}}, "ground_state": {"method": "r²SCAN", "program": "dft", "energy_above_hull_meV_per_atom": 18, "magnetic_order": "antiferromagnetic"}, "notes_on_the_results": {"notes": ["Another cut of this face gives 1.78 J/m².", "The remaining notes are on the crystal's structure and ground state.", "In its magnetic order, a distortion shifts atoms by up to 0.03 Å, which is averaged out in the structure that is given."]}, "run_times": {"this_property": ["The learned potential PET-OMat, first guess at the structure, which DFT may not use (22 atoms): 8 s on 4 vCPUs (AMD EPYC).", "The learned potential PET-OMat, screening and relaxations of candidate slabs, 5 runs: from 53 s (at most 96 atoms, 1 face) to 5.9 min (at most 96 atoms, 12 faces) on 16 vCPUs, summing to 12 min.", "r²SCAN relaxation in a fixed cell, 4 runs (spin-polarised, cell with vacuum): from 2.4 min (44 atoms, 40 k-points, 6 steps) to 5.0 min (66 atoms, 16 k-points, 6 steps) on 16 vCPUs (AMD EPYC), summing to 14 min.", "r²SCAN single point, 7 runs (spin-polarised): from 3.0 min (44 atoms, 88 k-points, cell with vacuum) to 5.6 min (66 atoms, 36 k-points, cell with vacuum) on 16 vCPUs (AMD EPYC), summing to 29 min.", "Together these used 15 vCPU-hours.", "These runs were for 4 cuts of its faces together."]}}